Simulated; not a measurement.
{"formula": "CsK3I4", "space_group": "P2/c", "property": "electric field gradients and quadrupole couplings", "method": {"name": "r²SCAN+rVV10", "program": "dft", "known_error": "In our tests on 74 crystals, 83 quadrupole couplings of various elements lay typically 10% from the measured ones, and within 25% four times in five, though small ones can be far off."}, "notes": ["The gradients are for atoms at rest. Vzz is the tensor's principal value of largest size. A coupling is the size of eQVzz/h, for the isotope's tabulated quadrupole moment Q (Stone, IAEA, INDC(NDS)-0833, 2021). A site's number counts its element's sites in the structure's order.", "Spin–orbit coupling is left out, which can move the gradients at and beside I. In our tests it moved some heavy elements' by next to nothing, and Bi's in Bi₂Se₃ by over half.", "The remaining notes are on the crystal's structure and ground state.", "The gap of a halide in r²SCAN+rVV10 is typically 25 to 35% too narrow, by our tests.", "With spin–orbit coupling a gap in r²SCAN+rVV10 is usually too narrow, so it needn't be nearer the real one than the gap without."], "caution": "Some of these results are doubtful; see the notes after them.", "structure": {"cell": {"a": 8.817, "b": 10.18, "c": 8.781, "beta": 109.52}, "sites": [["Cs", "2e", 0, 0.1241, 0.25], ["K", "2e", 0, 0.6214, 0.25], ["K", "2f", 0.5, 0.3788, 0.25], ["K", "2f", 0.5, 0.873, 0.25], ["I", "4g", 0.2555, 0.3838, 0.5104], ["I", "4g", 0.2705, 0.1368, 0.9991]], "relaxed_in": "r²SCAN+rVV10", "starting_structure": "a calculated one from the Alexandria database"}, "values": {"sites": {"Cs": {"Vzz_1e21_V_per_m2": 1.32, "asymmetry": 0.41, "isotope": "133Cs", "quadrupole_coupling_size_MHz": 0.109, "highest_NQR_line_MHz": 0.023}, "K1": {"Vzz_1e21_V_per_m2": -0.31, "asymmetry": 0.99, "isotope": "39K", "quadrupole_coupling_size_MHz": 0.454, "highest_NQR_line_MHz": 0.262}, "K2": {"Vzz_1e21_V_per_m2": 0.79, "asymmetry": 0.04, "isotope": "39K", "quadrupole_coupling_size_MHz": 1.16, "highest_NQR_line_MHz": 0.578}, "K3": {"Vzz_1e21_V_per_m2": -0.82, "asymmetry": 0.6, "isotope": "39K", "quadrupole_coupling_size_MHz": 1.2, "highest_NQR_line_MHz": 0.634}, "I1": {"Vzz_1e21_V_per_m2": -2.81, "asymmetry": 0.04, "Vzz_axis": "along its bonds to Cs and K", "isotope": "127I", "quadrupole_coupling_size_MHz": 46.7, "highest_NQR_line_MHz": 14.0}, "I2": {"Vzz_1e21_V_per_m2": 2.91, "asymmetry": 0.22, "Vzz_axis": "towards a neighbouring K", "isotope": "127I", "quadrupole_coupling_size_MHz": 48.4, "highest_NQR_line_MHz": 14.4}}}, "ground_state": {"method": "r²SCAN+rVV10", "program": "dft", "energy_above_hull_meV_per_atom": 21, "magnetic_order": "none"}, "notes_on_the_results": {"notes": ["By Löwdin's projections, I1's p orbital along the axis of Vzz holds 1.87 electrons, and the two across it 1.90 each on average; I2's p orbital along the axis of Vzz holds 1.89 electrons, and the two across it 1.86 each on average. These counts move charge from anions to cations, so they compare only between sites with like neighbours, and to about 0.03 electron. In our tests an imbalance of under 0.2 electron followed the gradient poorly.", "Where the asymmetry is near 1, Vzz's sign and axis say little."]}, "run_times": {"this_property": ["r²SCAN+rVV10 single point with electric field gradients (16 atoms, 60 k-points): 17 s on 16 vCPUs (Intel Xeon).", "r²SCAN+rVV10 single point (16 atoms, 60 k-points): 28 s on 16 vCPUs (Intel Xeon).", "Together these used 12 vCPU-minutes."]}}